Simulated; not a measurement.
{"series": "Core levels after adsorption of MeOH on Si(100)", "what_changes": "how the surface is ended", "about": "These values are gathered from the members' own records, and the series may have further members that aren't given here. A pair of members is compared in the methods that have both. The methods disagree on it if two put it in opposite orders, each by more than any stated margin, and it's otherwise too close to tell if one is within that margin. Signs are counted likewise. A percentage is null where the mean size is within the margin. Agreement between methods doesn't show that they're right.", "quantities": [{"quantity": "O 1s binding energy from the clean face's vacuum level, in eV", "methods_and_checks": ["Plane-wave PAW DFT in VASP 6.6.1, as the difference of total energies with and without a core hole, corrected on a surface for the hole's periodic images. Each functional takes the same structure, which r²SCAN+rVV10 in our DFT code relaxed, mostly from a learned potential's proposal. Each element's binding energies are tied to one measured line, so the functionals' agreement on their size shows little, and it's their changes between members that test them. The runs have a frozen core, and on our test molecules r²SCAN's 2p shifts of Al, Si, P and S were on average 6 to 7% larger than all-electron PySCF's, by up to 0.6 eV, and some metals' were off by as large a share or more. A small shift whose initial- and final-state parts nearly cancel can be off by a larger one. A member with unlike atoms of an element gives the sort that its note names. Unless the quantity names an element, that atom can be of another element from one member to the next, as the one that binds comes first. Outside metals each face has its own zero, its vacuum level, so a change of binding energy between faces includes that of their potentials, and spectra wouldn't show it as it stands. Members can differ in their site and coverage, and their own records have the known errors."], "members": [{"member": "bare Si(100), with buckled dimers (p(2×2))", "note": "1s of O in MeOH, bonded to H and C, and to Si of the surface", "r²SCAN": 540.05, "HSE06": 540.04, "PBEsol": 539.92}, {"member": "Si(100)-(2×1), with one OH and one H on each dimer, and every OH on the same side of the row", "note": "1s of O in MeOH (which has no bond to the surface), bonded to H and C", "r²SCAN": 537.36, "HSE06": 537.35, "PBEsol": 537.4}], "agreement": {"margin": 0.1, "all methods": {"on_each_member's_sign": {"agree": 2, "disagree": 0}, "on_each_pair's_order": {"agree": 1, "disagree": 0}}, "HSE06 against r²SCAN": {"on_each_member's_sign": {"agree": 2, "disagree": 0}, "on_each_pair's_order": {"agree": 1, "disagree": 0}, "mean_difference": -0.01, "mean_absolute_difference_as_percent_of_the_mean_size": 0.0, "mean_absolute_difference_in_changes_between_members_as_percent_of_their_mean_size": 0.0}, "PBEsol against r²SCAN": {"on_each_member's_sign": {"agree": 2, "disagree": 0}, "on_each_pair's_order": {"agree": 1, "disagree": 0}, "mean_difference": -0.045, "mean_absolute_difference_as_percent_of_the_mean_size": 0.0, "mean_absolute_difference_in_changes_between_members_as_percent_of_their_mean_size": 6.3}}}, {"quantity": "shift from free MeOH's O bonded to H and C, in eV", "methods_and_checks": ["Plane-wave PAW DFT in VASP 6.6.1, as the difference of total energies with and without a core hole, corrected on a surface for the hole's periodic images. Each functional takes the same structure, which r²SCAN+rVV10 in our DFT code relaxed, mostly from a learned potential's proposal. Each element's binding energies are tied to one measured line, so the functionals' agreement on their size shows little, and it's their changes between members that test them. The runs have a frozen core, and on our test molecules r²SCAN's 2p shifts of Al, Si, P and S were on average 6 to 7% larger than all-electron PySCF's, by up to 0.6 eV, and some metals' were off by as large a share or more. A small shift whose initial- and final-state parts nearly cancel can be off by a larger one. A member with unlike atoms of an element gives the sort that its note names. Unless the quantity names an element, that atom can be of another element from one member to the next, as the one that binds comes first. Outside metals each face has its own zero, its vacuum level, so a change of binding energy between faces includes that of their potentials, and spectra wouldn't show it as it stands. Members can differ in their site and coverage, and their own records have the known errors."], "members": [{"member": "bare Si(100), with buckled dimers (p(2×2))", "note": "1s of O in MeOH, bonded to H and C, and to Si of the surface; counted from free MeOH's O bonded to H and C", "r²SCAN": 0.95, "HSE06": 0.95, "PBEsol": 0.74}, {"member": "Si(100)-(2×1), with one OH and one H on each dimer, and every OH on the same side of the row", "note": "1s of O in MeOH (which has no bond to the surface), bonded to H and C; counted from free MeOH's O bonded to H and C", "r²SCAN": -1.74, "HSE06": -1.75, "PBEsol": -1.78}], "agreement": {"margin": 0.1, "all methods": {"on_each_member's_sign": {"agree": 2, "disagree": 0}, "on_each_pair's_order": {"agree": 1, "disagree": 0}}, "HSE06 against r²SCAN": {"on_each_member's_sign": {"agree": 2, "disagree": 0}, "on_each_pair's_order": {"agree": 1, "disagree": 0}, "mean_difference": -0.005, "mean_absolute_difference_as_percent_of_the_mean_size": 0.4, "mean_absolute_difference_in_changes_between_members_as_percent_of_their_mean_size": 0.4}, "PBEsol against r²SCAN": {"on_each_member's_sign": {"agree": 2, "disagree": 0}, "on_each_pair's_order": {"agree": 1, "disagree": 0}, "mean_difference": -0.125, "mean_absolute_difference_as_percent_of_the_mean_size": 9.3, "mean_absolute_difference_in_changes_between_members_as_percent_of_their_mean_size": 6.3}}}, {"quantity": "C 1s binding energy from the clean face's vacuum level, in eV", "methods_and_checks": ["Plane-wave PAW DFT in VASP 6.6.1, as the difference of total energies with and without a core hole, corrected on a surface for the hole's periodic images. Each functional takes the same structure, which r²SCAN+rVV10 in our DFT code relaxed, mostly from a learned potential's proposal. Each element's binding energies are tied to one measured line, so the functionals' agreement on their size shows little, and it's their changes between members that test them. The runs have a frozen core, and on our test molecules r²SCAN's 2p shifts of Al, Si, P and S were on average 6 to 7% larger than all-electron PySCF's, by up to 0.6 eV, and some metals' were off by as large a share or more. A small shift whose initial- and final-state parts nearly cancel can be off by a larger one. A member with unlike atoms of an element gives the sort that its note names. Unless the quantity names an element, that atom can be of another element from one member to the next, as the one that binds comes first. Outside metals each face has its own zero, its vacuum level, so a change of binding energy between faces includes that of their potentials, and spectra wouldn't show it as it stands. Members can differ in their site and coverage, and their own records have the known errors."], "members": [{"member": "bare Si(100), with buckled dimers (p(2×2))", "note": "1s of C in MeOH, bonded to 3 H and O; its own record has a doubt. Its energy was slow to settle, probably as electrons drifted into a level that the hole pulls down, so every functional's value may include some or all of that transfer.", "HSE06": 292.39, "PBEsol": 292.08}, {"member": "Si(100)-(2×1), with one OH and one H on each dimer, and every OH on the same side of the row", "note": "1s of C in MeOH (which has no bond to the surface), bonded to 3 H and O", "r²SCAN": 290.87, "HSE06": 290.89, "PBEsol": 290.78}]}, {"quantity": "shift from free MeOH's C bonded to 3 H and O, in eV", "methods_and_checks": ["Plane-wave PAW DFT in VASP 6.6.1, as the difference of total energies with and without a core hole, corrected on a surface for the hole's periodic images. Each functional takes the same structure, which r²SCAN+rVV10 in our DFT code relaxed, mostly from a learned potential's proposal. Each element's binding energies are tied to one measured line, so the functionals' agreement on their size shows little, and it's their changes between members that test them. The runs have a frozen core, and on our test molecules r²SCAN's 2p shifts of Al, Si, P and S were on average 6 to 7% larger than all-electron PySCF's, by up to 0.6 eV, and some metals' were off by as large a share or more. A small shift whose initial- and final-state parts nearly cancel can be off by a larger one. A member with unlike atoms of an element gives the sort that its note names. Unless the quantity names an element, that atom can be of another element from one member to the next, as the one that binds comes first. Outside metals each face has its own zero, its vacuum level, so a change of binding energy between faces includes that of their potentials, and spectra wouldn't show it as it stands. Members can differ in their site and coverage, and their own records have the known errors."], "members": [{"member": "bare Si(100), with buckled dimers (p(2×2))", "note": "1s of C in MeOH, bonded to 3 H and O; counted from free MeOH's C bonded to 3 H and O; its own record has a doubt. Its energy was slow to settle, probably as electrons drifted into a level that the hole pulls down, so every functional's value may include some or all of that transfer.", "HSE06": -0.14, "PBEsol": -0.4}, {"member": "Si(100)-(2×1), with one OH and one H on each dimer, and every OH on the same side of the row", "note": "1s of C in MeOH (which has no bond to the surface), bonded to 3 H and O; counted from free MeOH's C bonded to 3 H and O", "r²SCAN": -1.64, "HSE06": -1.63, "PBEsol": -1.7}]}]}